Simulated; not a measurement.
{"formula": "Cu12AuGa3", "space_group": "P4/mmm", "property": "Bader charges", "method": {"name": "r²SCAN, with Bader's analysis of the density", "program": "our DFT code", "known_error": "In our tests on over 100 crystals, our DFT code's and VASP's mean charges of an element differed by 0.01 e in the median, and by about 0.3 e at most, in perchlorates, where our DFT code's match a calculation with all the electrons."}, "notes": ["Sites are numbered by element in the order of the structure's list, and are given only where an element's atoms differ by 0.05 e or more.", "A Bader charge is not an oxidation state: in a salt it's usually smaller, and in an alloy it also counts how the atoms share the space.", "Our own script averages the atoms' charges, and gives any maximum of the density on a bond between two like atoms of a non-metal or metalloid to those atoms.", "Electrons between the atoms, as in an electride, count as an atom's unless the density has a maximum there.", "The values leave out spin–orbit coupling."], "values": {"mean_charges_e": {"Cu": -0.01, "Au": -0.6, "Ga": 0.25}, "charges_of_unlike_sites_e": {"Cu1": 0.2, "Cu2": -0.07, "Cu3": -0.07, "Cu4": 0.05, "Cu5": -0.08}, "mean_basin_volumes_Å3": {"Cu": 11.8, "Au": 18.0, "Ga": 12.8}}, "structure": {"cell": {"a": 3.69, "c": 14.541}, "sites": [["Cu", "1a", 0, 0, 0], ["Cu", "1b", 0, 0, 0.5], ["Cu", "2g", 0, 0, 0.2553], ["Cu", "4i", 0, 0.5, 0.1316], ["Cu", "4i", 0, 0.5, 0.3772], ["Au", "1c", 0.5, 0.5, 0], ["Ga", "1d", 0.5, 0.5, 0.5], ["Ga", "2h", 0.5, 0.5, 0.2526]], "relaxed_in": "r²SCAN", "starting_structure": "a calculated one from the Alexandria database"}, "ground_state": {"method": "r²SCAN", "program": "our DFT code", "energy_above_hull_meV_per_atom": 10, "magnetic_order": "none"}, "run_times": {"this_property": ["Our DFT code, r²SCAN single point with Bader charges (16 atoms, 1,176 k-points): 31 s on 16 vCPUs (AMD EPYC)."]}}